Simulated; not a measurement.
{"series": "cyclo[C(CH3)(SiCl)CHCHCHCH]*, on the clean faces of conductors", "what_changes": "the face", "about": "These values are gathered from the members' own records, and the series may have further members that aren't given here. A pair of members is compared in the methods that have both. The methods disagree on it if two put it in opposite orders, each by more than any stated margin, and it's otherwise too close to tell if one is within that margin. Signs are counted likewise. A percentage is null where the mean size is within the margin. Agreement between methods doesn't show that they're right.", "quantities": [{"quantity": "the energy of 6 CH4(g) + SiH4(g) + HCl(g) → cyclo[C(CH3)(SiCl)CHCHCHCH]* + 11 H2(g), in eV", "methods_and_checks": ["Plane-wave PAW DFT. rev-vdW-DF2 made the structures and vibrations, from starts that learned potentials proposed, and r²SCAN+rVV10, optB88-vdW and RPBE are single points on those structures. optB88-vdW is close kin to rev-vdW-DF2, so their agreement shows little, and RPBE has no dispersion, so it binds large fragments too weakly. A star marks what is adsorbed. Each fragment is alone in its cell on a clean face, where a film that grows is crowded and rough. Energies are electronic, with no zero-point energy unless they say so. Against 9 binding energies of H, O and small molecules on Ru, Rh and Ir, derived from measurements, the mean absolute error was 0.33 eV (29% of the mean size) in rev-vdW-DF2, 0.49 (43%) in r²SCAN+rVV10, 0.33 (29%) in optB88-vdW and 0.29 (25%) in RPBE. In rev-vdW-DF2, all of them were too strong. RPBE's error is mostly that of NH₃ and two alkanes, which it binds too weakly or not at all. In rev-vdW-DF2, 7 differences between them of over 0.2 eV (0.61 on average) were 25% off, and 100% had the right sign. So rev-vdW-DF2 missed our pass mark (0.2 eV and 25%, with differences under 50% off and 85% right in sign). Trends between faces are barely tested. No measured case had a halogen, a precursor or a large ligand, or was on Mo or a compound."], "members": [{"member": "HfSi(210)", "note": "In DFT 2 of its 5 starts didn't stay whole, and the lowest of those became cyclo[C(CH3)(Si)CHCHCHCH]* + Cl*, so this minimum may be a high and short-lived one, whose energy is no guide to how strongly the face binds it.", "rev-vdW-DF2": 3.87, "r²SCAN+rVV10": 4.71, "optB88-vdW": 3.82, "RPBE": 6.22}, {"member": "PtSi(011)", "note": "It moves an atom of the slab by 0.77 Å, so it doesn't simply lie on the face as that was cut.", "rev-vdW-DF2": 3.82, "r²SCAN+rVV10": 4.37, "optB88-vdW": 3.8, "RPBE": 6.22}, {"member": "ScSi(010)", "note": "In DFT 3 of its 4 starts didn't stay whole, and the lowest of those became (MeCp)* + Cl* + Si*, so this minimum may be a high and short-lived one, whose energy is no guide to how strongly the face binds it.", "rev-vdW-DF2": 5.21, "r²SCAN+rVV10": 6.15, "optB88-vdW": 5.11, "RPBE": 7.72}, {"member": "ZrSi₂(021)", "rev-vdW-DF2": 4.47, "r²SCAN+rVV10": 5.29, "optB88-vdW": 4.52, "RPBE": 6.88}], "agreement": {"margin": 0.05, "all methods but RPBE": {"on_each_member's_sign": {"agree": 4, "disagree": 0}, "on_each_pair's_order": {"agree": 5, "disagree": 0, "too_close_to_tell": 1}}, "all methods": {"on_each_member's_sign": {"agree": 4, "disagree": 0}, "on_each_pair's_order": {"agree": 5, "disagree": 0, "too_close_to_tell": 1}}, "r²SCAN+rVV10 against rev-vdW-DF2": {"on_each_member's_sign": {"agree": 4, "disagree": 0}, "on_each_pair's_order": {"agree": 5, "disagree": 0, "too_close_to_tell": 1}, "mean_difference": 0.788, "mean_absolute_difference_as_percent_of_the_mean_size": 18.1, "mean_absolute_difference_in_changes_between_members_as_percent_of_their_mean_size": 24.9}, "optB88-vdW against rev-vdW-DF2": {"on_each_member's_sign": {"agree": 4, "disagree": 0}, "on_each_pair's_order": {"agree": 5, "disagree": 0, "too_close_to_tell": 1}, "mean_difference": -0.03, "mean_absolute_difference_as_percent_of_the_mean_size": 1.3, "mean_absolute_difference_in_changes_between_members_as_percent_of_their_mean_size": 10.1}, "RPBE against rev-vdW-DF2": {"on_each_member's_sign": {"agree": 4, "disagree": 0}, "on_each_pair's_order": {"agree": 5, "disagree": 0, "too_close_to_tell": 1}, "mean_difference": 2.42, "mean_absolute_difference_as_percent_of_the_mean_size": 55.7, "mean_absolute_difference_in_changes_between_members_as_percent_of_their_mean_size": 10.3}}}]}